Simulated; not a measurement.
{"formula": "SrGe7P12", "space_group": "R-3", "property": "spin–orbit splittings at the band edges", "method": {"name": "r²SCAN with spin–orbit coupling", "program": "dft", "known_error": "In our tests on 11 semiconductors with no atom heavier than tellurium, r²SCAN's split-off energies were typically 5% under the measured ones (in Carrier and Wei, arXiv:cond-mat/0403409), while its gaps are usually too narrow, and its spin splittings have had only one test against measurement (Sakano et al., arXiv:1205.3005)."}, "notes": ["The bands, and so the gap, were made self-consistent with spin–orbit coupling, with no atom moved.", "The crystal has an inversion, which with time reversal keeps every level twofold, so no band's spins are split.", "Coordinates of k are in the reciprocal axes of the conventional cell.", "The remaining notes are on the crystal's structure and ground state.", "The gap in r²SCAN is typically 20 to 30% too narrow, by our tests."], "structure": {"cell": {"a": 12.709, "c": 9.214}, "sites": [["Sr", "3a", 0, 0, 0], ["Ge", "3b", 0, 0, 0.5], ["Ge", "18f", 0.0302, 0.429, 0.0465], ["P", "18f", 0.0046, 0.5696, 0.7033], ["P", "18f", 0.0664, 0.8949, 0.6853]], "relaxed_in": "r²SCAN", "starting_structure": "a guess, made by putting other elements into another crystal's structure, and relaxing or resizing it with learned potentials"}, "values": {"r²SCAN_gap_without_the_coupling_eV": 1.24, "r²SCAN_gap_with_the_coupling_eV": 1.24, "valence_top_at": "zone-boundary point k = (0.5, 0, 0.5)", "conduction_bottom_at": "near k = (0.88, −0.38, 0.31)", "valence_spin_splitting_meV": 0, "valence_spin_splitting_coefficient_α_eV_Å": 0, "conduction_spin_splitting_meV": 0, "conduction_spin_splitting_coefficient_α_eV_Å": 0}, "ground_state": {"method": "r²SCAN", "program": "dft", "energy_above_hull_meV_per_atom": 0, "magnetic_order": "none"}, "notes_on_the_results": {"notes": ["Without the coupling, neither edge is a threefold level that lies clear of the other bands, so no split-off energy is given."]}, "run_times": {"this_property": ["r²SCAN+SOC single point with band energies (20 atoms, 3×3×3 k-mesh, with a search for the band edges over many further k-points): 21 s on 16 vCPUs (AMD EPYC)."]}}